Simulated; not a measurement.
{"formula": "VN", "space_group": "Fm-3m", "property": "the elastic constants, and the bulk, shear and Young's moduli", "method": {"name": "small strains, starting from the crystal as relaxed in MS2", "program": "VASP 6.6.1", "run_in": "MS2", "as_run": ["VASP strained the relaxed crystal, in MS2."], "in_general": "The cell is strained slightly along each independent direction, its atoms are relaxed, and the elastic constants are read from the stresses, in the ground state's own method and magnetic order. The moduli are Hill's means for a dense polycrystal at 0 K. They say how a perfect crystal gives at first, and nothing of when it yields or breaks. Our DFT code, VASP or ABINIT gives the forces and stresses, and our own scripts fit the constants to them. Outside our DFT code they also relax the atoms, and they correct VASP's stress for its cutoff."}, "notes": ["VASP strained the relaxed crystal, in MS2."], "caution": "Some of these results are doubtful; see the notes after them.", "values": {"bulk_modulus_in_GPa": null, "shear_modulus_in_GPa": null, "Young's_modulus_in_GPa": null}, "structure": {"cell": {"a": 4.15}, "sites": [["V", "4a", 0, 0, 0], ["N", "4b", 0.5, 0.5, 0.5]], "relaxed_in": "MS2", "starting_structure": "a measured one from the Crystallography Open Database"}, "notes_on_the_results": {"notes": ["Stiffness: no reliable result. A strained cell lies 2.7 meV per atom lower than it would if its stress were linear in the strain, so the stresses give no reliable elastic constants. That can happen where a strain lets an open shell's orbitals or spins settle into another state, or where the crystal is near an instability.", "A linear fit to the stresses all the same gives, in GPa, C₁₁ = 414, C₁₂ = 199, C₄₄ = 142 (atoms relaxed under strains of about 2%, averaged over magnetic domains). By those the crystal would be mechanically unstable. These numbers may be far off, and don't count as results."]}, "run_times": {"this_calculation": ["The learned potential PET-OMat, finite-difference Hessian to precondition DFT's relaxation, 5 runs (4 atoms): 1 s each on 4 vCPUs (Intel Xeon), summing to 5 s.", "VASP, MS2 relaxation in a fixed cell for the elastic constants, 4 runs (4 atoms, 10,625 k-points, spin-polarised, 1 step): 8.9 to 26 min each on 32 vCPUs, summing to 59 min.", "VASP, MS2 relaxation in a fixed cell for the elastic constants (4 atoms, 10,625 k-points, spin-polarised, 1 step): 8.7 min on 16 vCPUs (AMD EPYC).", "Together these used 34 vCPU-hours."]}}